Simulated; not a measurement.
{"formula": "ZrRu", "space_group": "Pm-3m", "property": "relaxed structure and ground state", "method": {"name": "r²SCAN+D3", "program": "dft", "in_general": "The crystal is relaxed with density functional theory in a plane-wave PAW code, using r²SCAN+D3, with spin. That is r²SCAN, a meta-GGA functional, with the D3(BJ) correction for dispersion forces. DFT starts from a learned potential's guess (PET-MAD or PET-OMat) where that lies near the starting structure, and from the starting structure too where the guess goes far. A few collinear magnetic orders are tried wherever a moment survives, and the relaxation keeps the starting symmetry unless such an order lowers it. All this is at 0 K, for perfectly ordered crystals, without zero-point energy, spin–orbit coupling or a Hubbard U. D3 adds an attraction between pairs of atoms, whose strength goes by their elements and their numbers of neighbours. It is used with Becke–Johnson damping and without its three-body term. D4 has one, but its pair terms differ too, since they depend on charges and have other fitted numbers. In the binding between layers, chains or molecules, that difference outweighed the triples in about half of 38 crystals that we compared. For some elements the pairs' strength can change abruptly with the number of neighbours, which put steps of up to 75 meV per atom in the energies of their measured crystals as we scaled the cells. Such steps turned up with Cr, Mn, Fe, Co, Ni, Ge, Mo, Tc, Ru, Pd, In, Sn, W, Re, Tl and Pb, though seldom with some of them."}, "notes": ["The dispersion term of r²SCAN+D3 can change abruptly with an atom's number of neighbours. As we scaled measured crystals' cells, this put steps of up to 7 meV per atom in the energies of some with Ru. We didn't check this crystal or its elements' references for such a step. One could make its cell and energy wrong."], "values": {"volume_Å3_per_atom": 17.07, "density_g_per_cm3": 9.35, "formation_energy_eV_per_atom": -0.726, "band_gap_eV": 0.0, "magnetic_order": "none"}, "structure": {"cell": {"a": 3.244}, "sites": [["Zr", "1a", 0, 0, 0], ["Ru", "1b", 0.5, 0.5, 0.5]], "relaxed_in": "r²SCAN+D3", "starting_structure": "a measured one from the Crystallography Open Database", "before_relaxation": {"space_group": "Pm-3m", "cell": {"a": 3.25}, "sites": [["Zr", "1a", 0, 0, 0], ["Ru", "1b", 0.5, 0.5, 0.5]]}}, "measured": ["Measured at an unlisted temperature: a = 3.250 Å (Zeitschrift für Metallkunde 54, 455, 1963; COD 1539013). The relaxed volume is 0.6% smaller."], "notes_on_the_results": {"notes": ["Relaxed ZrRu: space group Pm-3m, 2 atoms in the primitive cell, 17.07 Å³ per atom, 9.35 g/cm³", "Neighbours: Zr has 8 Ru at 2.81 Å and 6 Zr at 3.24 Å. Ru has 8 Zr at 2.81 Å and 6 Ru at 3.24 Å.", "Formation energy: −0.726 eV per atom, from ω-Zr (space group P6/mmm; r²SCAN+D3 puts this form 16 meV per atom lower than hcp Zr) and hcp Ru (space group P6_3/mmc).", "Magnetism: no moments. No lower state came from starting with parallel spins. The first, coarse run had moments, which died in the relaxation.", "Band gap (r²SCAN+D3): none, so it is a metal. Its electrons could fill whole bands, but these overlap the next by at least 1.82 eV. The density of states at the Fermi level, averaged over about 0.1 eV, is 0.24 per eV per atom."]}, "run_times": {"this_calculation": ["r²SCAN+D3 single point, 4 runs (2 atoms): from 1 s (1,458 k-points, light settings) to 4 s (1,458 k-points, spin-polarised, light settings) on 4 vCPUs, summing to 10 s.", "r²SCAN+D3 relaxation, 3 runs (2 atoms): from 16 s (6,912 k-points, 4 steps) to 38 s (2,916 k-points, spin-polarised, 5 steps) on 4 vCPUs, summing to 86 s.", "r²SCAN+D3 single point with band energies (2 atoms, 1,372 k-points, bands at 204 k-points): 2 s on 4 vCPUs (AMD EPYC).", "s-dftd3, D3 dispersion energies at several volumes (2 atoms): 1 s on 4 vCPUs (AMD EPYC).", "Together these used 6.6 vCPU-minutes."]}}